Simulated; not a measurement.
{"what": "The least recoil energy that knocks Si off a surface, as in sputtering and in the ion step of plasma atomic layer etching", "surface": "bare Si(100), with buckled dimers (p(2×2))", "kick": "It's given to the Si atom, along the outward normal.", "series": "Other records change the material, its ending, the modifier, its coverage, the kicked atoms or the angle.", "method": "Born–Oppenheimer molecular dynamics in plane-wave PAW DFT, with r²SCAN in VASP, a cutoff of 400 eV and no dipole correction. It has a shifted 2×2 mesh, Gaussian smearing of 0.08 eV, whose free energy it follows, and the PAW files H and Si.", "search": "The kicked atoms are given one common velocity, and the rest start still, at 0 K. Velocity Verlet moves them on VASP's forces, with no thermostat and a time step that keeps each move under about 0.1 Å. As bonds stretch, the electrons are solved again from spin-polarised starts, and a lower state is taken. A trial near the threshold then goes back to about where that state became the lower. The energy that it still gains is added to the outward motion of the kicked atoms and their ligands. A trial ends once the leading atom has turned back, or has come clear, with whatever it carries, by 2.5 Å more than the covalent radii's sum and at least 4 Å, or by 0.8 Å less once it's over the whole slab and pulled by under 0.2 eV/Å. One that does neither in 1.6 ps or 700 steps, or that nears the slab's next image, counts as not leaving. One that is clear counts as leaving if it has energy to spare. That is its kinetic energy along the normal, less the binding that remains and the numerical drift of the total energy, of which a hot molecule, or one with atoms that weren't kicked, is charged only its rise's share. The binding comes from the slab and the fragment calculated apart, each neutral and as it stands. Kicks are tried until one that takes it off and one that doesn't lie within 6%. That assumes that a stronger kick never does less, which can fail where the atom runs into others or can take them with it. Where that seemed likely, a weaker kick was tried too.", "limits": "This is one site and one direction, and counts only the first flight. What leaves is taken to be neutral, and the electrons stay in their lowest state that was found. Their total spin is free to change, which a real flight may be too quick for, and would then cost more. There are no vibrations, which would spread the threshold, and no spin–orbit coupling, which would lower it for a heavy open-shell atom. It isn't the ion energy at which sputtering begins, since an ion passes on only part of its energy, and that has to be turned outwards.", "check_against_measurements": "Three thresholds in r²SCAN were checked against electron-beam damage. A threshold's largest part is the energy to free an atom, which was checked by 24 elements' cohesive energies, without zero-point or spin–orbit terms. In r²SCAN those are a mean of 0.36 eV (6%) off, and the differences between elements 0.51 eV (25%), of which 94% have the right sign. The three thresholds meet the marks that were set beforehand, but those differences miss theirs, of 20%, so a comparison between elemental solids is rough. Si's own cohesive energy is 4.67 eV, 0.2% over its sublimation enthalpy at 298 K (CODATA, 1989).", "slab": "H₁₆Si₅₆, over 118 Å². The slab was cut from the bulk crystal, with 7 atomic layers and an H-capped back. The lowest 2 layers and their H are held. The p(2×2) buckling stands in for the real face's closely related c(4×2). Its lattice is r²SCAN+rVV10's, from our DFT code. Its free atoms were relaxed in r²SCAN in VASP, to a largest force of 0.04 eV/Å.", "threshold_in_r²SCAN": {"eV": 8.03, "between_eV": [7.991, 8.431], "found": "where the spare energy vanishes, by interpolation", "the_Si_leaves_just_above_it_as": "Si", "ratio_to_the_frozen_removal_energy": 1.27, "note": "After a kick of 7.991 eV, Si comes clear, but too slowly along the normal to get away. It then still has 0.6 eV of sideways motion, and wasn't followed further, so it might bounce off, and a kick under this threshold remove it in the end."}, "the_kicked_atoms": {"about": "In r²SCAN, before the kick. Bonds are judged by distance, up to 1.25 times the covalent radii's sum, but none is counted between a compound's cations, and only one for an H on a non-metal.", "kicked_mass_Da": 28.1, "depth_of_the_Si_under_the_highest_atom_Å": 0.0, "bonds_to_the_rest_Å": {"Si–Si": [2.34, 2.38, 2.38]}, "the_slab's_gap_on_these_k_points_eV": 0.47}, "frozen_removal_energy": {"about": "The energy to take the kicked atoms far away with every atom frozen, theirs and the slab's, as single points on the r²SCAN structure. The slab and the free atoms are each neutral, and each the lowest that a few starting spins led to. The other methods start from r²SCAN's electronic states, and only rVV10 has long-range dispersion. Nothing relaxes, so it's more than a desorption energy.", "eV": {"r²SCAN": 6.34, "r²SCAN+rVV10": 6.47, "PBEsol": 6.44, "RPBE": 5.76, "HSE06": 6.47}, "the_methods": "agree that it costs energy", "spread_eV": 0.71, "spread_%_of_r²SCAN's": 11.2, "moments_in_r²SCAN_μB": {"free Si": 2, "the slab that is left": 1.01}, "note": "A level of the slab's is partly filled, by the smearing or at only some k-points, so its moment isn't an isolated vacancy's."}, "trials_in_r²SCAN": [{"kick_eV": 7.991, "outcome": "Si comes clear, but would fall back", "after_fs": 196, "steps_calculated": 76, "highest_rise_Å": 4.69, "kinetic_energy_along_the_normal_eV": 0.02, "binding_that_remains_eV": 0.11, "spare_eV": -0.08, "gained_by_changes_of_spin_state_eV": 0.01, "drift_of_the_total_energy_%_of_the_kick": -0.1}, {"kick_eV": 8.431, "outcome": "Si leaves", "after_fs": 115, "steps_calculated": 60, "highest_rise_Å": 4.58, "kinetic_energy_along_the_normal_eV": 0.83, "binding_that_remains_eV": 0.1, "spare_eV": 0.73, "gained_by_changes_of_spin_state_eV": 0.01, "drift_of_the_total_energy_%_of_the_kick": -0.1}, {"kick_eV": 9.17, "outcome": "Si leaves", "after_fs": 87, "steps_calculated": 49, "highest_rise_Å": 4.29, "kinetic_energy_along_the_normal_eV": 1.85, "binding_that_remains_eV": 0.12, "spare_eV": 1.73, "gained_by_changes_of_spin_state_eV": 0.15, "drift_of_the_total_energy_%_of_the_kick": 0.0}], "the_slowest_flight_that_left": {"about": "In r²SCAN, after the kick of 8.431 eV. The rise, the kinetic energy and the pull are along the normal, for the centre of mass of the kicked atoms with any ligands that hung on them, less any that have broken away. Their moment is that within the PAW spheres, which hold only part of it.", "columns": ["fs", "rise_Å", "kinetic_energy_eV", "the_cell's_potential_energy_eV", "pull_back_eV_per_Å", "moment_μB"], "rows": [[7.19, 0.54, 7.65, 0.77, 2.66, 0.0], [15.01, 1.07, 5.9, 2.44, 3.63, 0.0], [22.51, 1.51, 4.31, 3.86, 3.42, 0.0], [33.24, 2.04, 2.92, 5.04, 2.0, 0.36], [45.96, 2.56, 2.09, 5.69, 1.22, 0.44], [60.44, 3.08, 1.57, 6.04, 0.86, 0.48], [76.47, 3.57, 1.21, 6.35, 0.61, 0.52], [93.85, 4.04, 0.98, 6.64, 0.39, 0.55], [112.26, 4.5, 0.84, 6.86, 0.21, 0.56]], "hardest_pull_eV_per_Å": 3.64, "at_a_rise_of_Å": 1.16, "as_Si_comes_clear": {"angle_from_the_normal_deg": 33, "kinetic_energy_of_its_sideways_motion_eV": 0.35, "kinetic_energy_of_the_slab_eV": 0.36, "largest_move_of_an_atom_of_the_slab_Å": 1.07}}, "least_energy_of_a_particle_that_could_give_the_kick": {"about": "By the kinematics of one elastic head-on collision, from the r²SCAN threshold. They hold only for one direct hit from behind the atom, as by an electron that has crossed a thin foil, and aren't thresholds for a plasma's ions.", "an_ion_eV": {"He": 18.4, "Ne": 8.25, "Ar": 8.28, "Kr": 10.7, "Xe": 13.8}, "an_electron_keV": 94.1}, "tests_of_the_method": {"The frozen removal energy in r²SCAN on a Γ-centred 3×3 mesh": {"eV": 6.34, "difference_eV": 0.01, "difference_%": 0.1}}, "structure": {"about": "In Å, with atoms counted from 0.", "cell": [[10.872, 0.0, 0.0], [0.0, 10.872, 0.0], [0.0, 0.0, 23.2]], "symbols": ["Si", "Si", "Si", "Si", "Si", "Si", "Si", "Si", "Si", "Si", "Si", "Si", "Si", "Si", "Si", "Si", "Si", "Si", "Si", "Si", "Si", "Si", "Si", "Si", "Si", "Si", "Si", "Si", "Si", "Si", "Si", "Si", "Si", "Si", "Si", "Si", "Si", "Si", "Si", "Si", "Si", "Si", "Si", "Si", "Si", "Si", "Si", "Si", "Si", "Si", "Si", "Si", "Si", "Si", "Si", "Si", "H", "H", "H", "H", "H", "H", "H", "H", "H", "H", "H", "H", "H", "H", "H", "H"], "positions": [[5.436, 5.436, 2.928], [8.154, 8.154, 2.928], [5.436, 0.0, 2.928], [8.154, 2.718, 2.928], [0.0, 5.436, 2.928], [2.718, 8.154, 2.928], [0.0, 0.0, 2.928], [2.718, 2.718, 2.928], [9.513, 6.795, 4.287], [1.359, 9.513, 4.287], [9.513, 1.359, 4.287], [1.359, 4.077, 4.287], [4.077, 6.795, 4.287], [6.795, 9.513, 4.287], [4.077, 1.359, 4.287], [6.795, 4.077, 4.287], [8.162, 5.427, 5.645], [0.048, 8.106, 5.642], [8.144, 0.009, 5.646], [10.823, 2.766, 5.642], [2.709, 5.445, 5.645], [5.388, 8.202, 5.642], [2.727, 10.862, 5.646], [5.483, 2.67, 5.642], [1.383, 6.774, 7.101], [4.056, 9.536, 7.103], [1.335, 1.384, 6.9], [4.102, 4.053, 6.9], [6.77, 6.819, 6.9], [9.537, 9.488, 6.9], [6.815, 1.336, 7.103], [9.489, 4.098, 7.101], [0.0, 5.436, 8.506], [2.72, 8.154, 8.51], [0.0, 0.0, 8.226], [2.718, 2.719, 8.227], [5.436, 5.436, 8.227], [8.154, 8.152, 8.226], [5.436, 10.871, 8.514], [8.152, 2.718, 8.51], [4.231, 6.797, 9.763], [6.796, 9.36, 9.764], [4.075, 1.512, 9.764], [6.641, 4.074, 9.763], [9.515, 6.944, 9.76], [1.211, 9.514, 9.761], [9.661, 1.358, 9.761], [1.357, 3.928, 9.76], [3.414, 4.74, 10.497], [5.886, 7.705, 11.221], [2.011, 0.707, 10.493], [4.985, 3.167, 11.221], [7.458, 6.131, 10.497], [10.433, 8.594, 11.217], [8.86, 10.165, 10.493], [0.438, 2.278, 11.218], [4.622, 4.638, 2.007], [6.25, 6.233, 2.007], [7.356, 7.339, 2.007], [8.951, 8.968, 2.007], [4.644, 10.056, 2.0], [6.227, 0.815, 2.0], [7.338, 1.927, 2.0], [8.969, 3.509, 2.0], [0.791, 6.251, 2.0], [10.08, 4.62, 2.0], [3.533, 8.945, 2.0], [1.903, 7.362, 2.0], [0.814, 0.798, 2.007], [10.057, 10.074, 2.007], [1.92, 1.904, 2.007], [3.515, 3.532, 2.007]], "held_atoms": [0, 1, 2, 3, 4, 5, 6, 7, 8, 9, 10, 11, 12, 13, 14, 15, 56, 57, 58, 59, 60, 61, 62, 63, 64, 65, 66, 67, 68, 69, 70, 71], "kicked_atoms": [49], "direction_of_the_kick": [0, 0, 1], "moves_of_over_0.2_Å_by_the_end_of_the_trial_at_8.431_eV": {"Si 32": [-0.15, 0.06, 0.13], "Si 39": [-0.06, 0.15, 0.12], "Si 40": [0.12, 0.13, 0.11], "Si 41": [-0.14, -0.13, 0.11], "Si 43": [0.18, 0.39, 0.29], "Si 44": [-0.38, -0.17, 0.29], "Si 49": [0.81, -0.81, 4.58], "Si 52": [-0.07, 0.08, 1.07]}}, "run_times": ["r²SCAN relaxation in VASP (72 atoms): 147 s on 32 vCPUs (Intel Xeon).", "single point in VASP (r²SCAN), 7 runs (71 to 72 atoms): 70 to 914 s each on 32 vCPUs (AMD EPYC, Intel Xeon).", "single points of a free atom or molecule in VASP, in several spin states (r²SCAN) (1 atoms): 33 s on 16 vCPUs (AMD EPYC).", "a leg of a r²SCAN trajectory in VASP, 7 runs (72 atoms): 2,683 to 4,592 s each on 32 vCPUs (AMD EPYC, Intel Xeon).", "single points in VASP (r²SCAN, r²SCAN+rVV10, PBEsol, RPBE), 2 runs (71 to 72 atoms): 147 to 327 s each on 32 vCPUs (AMD EPYC, Intel Xeon).", "single points of a free atom or molecule in VASP, in several spin states (r²SCAN, r²SCAN+rVV10, PBEsol, RPBE) (1 atoms): 51 s on 16 vCPUs (AMD EPYC).", "r²SCAN single point in VASP, with Bader's charges by critic2 (72 atoms): 108 s on 32 vCPUs (AMD EPYC).", "single points in VASP (r²SCAN, HSE06), 2 runs (71 to 72 atoms): 646 to 930 s each on 32 vCPUs (AMD EPYC).", "single points of a free atom or molecule in VASP, in several spin states (r²SCAN, HSE06) (1 atoms): 46 s on 16 vCPUs (AMD EPYC)."]}